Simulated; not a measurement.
{"formula": "FeCoAl2", "space_group": "Pmma", "property": "magnetic moments under pressure", "method": {"name": "r²SCAN, from cells of slightly less and more volume with the shape and atoms relaxed, at 0 K", "program": "dft", "known_error": "In our tests of r²SCAN on three strongly magnetic metals, the net moment's fall with pressure was within 12% of the measured one in two of them, but three times too small in YFe₂, and in 29 crystals whose d ln m/d ln V was 1 or more, another meta-GGA found no magnetic order in half, and typically differed by a factor of two in the rest."}, "notes": ["The remaining notes are on the crystal's structure and ground state.", "r²SCAN puts the magnetic metals Cr, Fe and Co too low in energy beside many of their compounds, so one that has been made can seem unstable, most of all where that element is among its competing phases.", "r²SCAN can give a metal moments that are too large, or that the real one lacks, and can choose the wrong order."], "values": {"log_moment_slope_with_log_volume": 3.43, "hydrostatic_bulk_modulus_GPa": 138}, "structure": {"cell": {"a": 4.081, "b": 2.83, "c": 8.173}, "sites": [["Fe", "2e", 0.25, 0, 0.1267], ["Co", "2e", 0.25, 0, 0.6235], ["Al", "2f", 0.25, 0.5, 0.3801], ["Al", "2f", 0.25, 0.5, 0.8696]], "relaxed_in": "r²SCAN", "starting_structure": "a calculated one from the Alexandria database"}, "ground_state": {"method": "r²SCAN", "program": "dft", "energy_above_hull_meV_per_atom": 41, "magnetic_order": "antiferromagnetic"}, "notes_on_the_results": {"notes": ["With 2% less and more volume (steps of 0.02 in ln V), and the shape and atoms relaxed, in the same magnetic order, the pressure changes by +2.78 and −2.73 GPa, which is a bulk modulus of 138 GPa. Each 1% of volume changes a by 0.31%, b by 0.37% and c by 0.32%.", "The integral of the spin density's size, which is 0.72 μB per atom, changes by −7.70% when squeezed and by +6.01% when stretched, so d ln m/d ln V is 3.43.", "The remaining notes are on the crystal's structure and ground state.", "Another structure of this formula, one built by analogy with a form of CoNiAl₂, in space group P4/mmm, lies 26 meV per atom below the crystal."]}, "run_times": {"this_property": ["r²SCAN relaxation in a fixed cell, 6 runs (8 atoms, 900 k-points, spin-polarised): from 22 s (2 steps) to 42 s (4 steps) on 16 vCPUs (AMD EPYC), summing to 3.1 min."]}}